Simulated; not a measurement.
{"formula": "YFe3Si2", "space_group": "P6/mmm", "property": "plasma frequency and Fermi velocity", "method": {"name": "r²SCAN", "program": "The DFT code and BoltzTraP2 26.3.1", "known_error": "In our tests on 28 metals, its plasma frequencies missed the measured ones by 13% in the median and were mostly too high, most of all in the magnets Fe and FeSn, at 1.7 and 2.6 times the measured."}, "notes": ["BoltzTraP2 interpolated the bands from 630 irreducible k-points. The sums over the Fermi surface are at 300 K, without spin–orbit coupling. The plasma frequency is Drude's, unscreened. All electrons are taken to have one mean free path λ, which isn't calculated. Correlations that make electrons heavier are left out.", "These are the figures of the magnetic order that is given, and can change much with that order.", "The remaining notes are on the crystal's structure and ground state.", "r²SCAN puts the magnetic metals Cr, Fe and Co too low in energy beside many of their compounds, so one that has been made can seem unstable, most of all where that element is among its competing phases.", "r²SCAN can give a metal moments that are too large, or that the real one lacks, and can choose the wrong order."], "structure": {"cell": {"a": 5.119, "c": 3.793}, "sites": [["Y", "1a", 0, 0, 0], ["Fe", "3g", 0.5, 0, 0.5], ["Si", "2c", "1/3", "2/3", 0]], "relaxed_in": "r²SCAN", "starting_structure": "a calculated one from the Alexandria database"}, "values": {"plasma_frequency_eV": 1.67, "rms_fermi_velocity_1e5_m_per_s": 2.86, "resistivity_times_mean_free_path_1e-16_ohm_m2": 51.6, "lowest_plasma_frequency_eV": 1.59, "highest_plasma_frequency_eV": 1.84, "resistivity_times_mean_free_path_along_best_axis_1e-16_ohm_m2": 48.9, "resistivity_times_mean_free_path_along_worst_axis_1e-16_ohm_m2": 53.1}, "ground_state": {"method": "r²SCAN", "program": "dft", "energy_above_hull_meV_per_atom": 35, "magnetic_order": "antiferromagnetic"}, "notes_on_the_results": {"notes": ["The plasma frequency is 1.59 eV in the ab plane and 1.84 along c, with a root mean square of 1.67. On their own k-mesh, these sums have 0.19 states per eV and atom at the Fermi level.", "The resistivity times λ is 53.1 × 10⁻¹⁶ Ω m² in the ab plane and 48.9 along c, with a harmonic mean of 51.6.", "The remaining notes are on the crystal's structure and ground state.", "The crystal lies 35 meV per atom above another structure of this formula, one from Alexandria in space group P6_3/mmc."]}, "run_times": {"this_property": ["r²SCAN single point with band energies, 7 runs (12 atoms, 700 k-points, spin-polarised): from 23 s (bands at 259 k-points) to 64 s (bands at 320 k-points) on 16 vCPUs (Intel Xeon), summing to 5.2 min.", "BoltzTraP2, band interpolation and Boltzmann transport, 4 runs (12 atoms, 12 bands): from 4 s (48 irreducible k-points) to 8 s (630 irreducible k-points) on 4 vCPUs (AMD EPYC), summing to 20 s.", "Together these used 84 vCPU-minutes."]}}